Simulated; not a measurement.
{"formula": "RbMgPuCl6", "space_group": "P-31c", "property": "magnetic ground state among collinear orders", "method": {"name": "r²SCAN+rVV10", "program": "dft", "known_error": "On compounds of Ce, Yb and the actinides in our tests, it told rightly whether a magnet has a net moment or is an antiferromagnet in 29 of 41, and gave moments to 30 of 43 that have no magnetic order."}, "notes": ["The moments are spins alone, and a site's is that within a sphere whose radius is about 0.4 of its atom's shortest bond.", "The values with spin–orbit coupling rest on a further run, with no atom moved and the spins started along c. All the others leave it out. A small change in an actinide's spin doesn't show that the coupling matters little.", "A partly filled 5f shell has several states in r²SCAN, and a calculation can end in one that is up to 0.1 eV per atom above the lowest, with another gap and another ranking of the magnetic orders.", "The moments on plutonium are the spins alone, without the orbital moment, which opposes the spin and is usually as large or larger. The real moments on plutonium, and their order, may be quite different, or they may vanish. With five 5f electrons plutonium's real moment is about 1 μB at most, and with six it is zero, so a larger spin here doesn't mean a larger real moment.", "r²SCAN puts the filled 5f levels of plutonium too high and the empty ones too low, so the real gap may be much wider than r²SCAN's, as it was by 1.5 to 2 eV in our tests of three dioxides.", "With spin–orbit coupling a gap in r²SCAN+rVV10 is usually too narrow, so it needn't be nearer the real one than the gap without."], "caution": "Some of these results are doubtful; see the notes after them.", "values": {"magnetic_order": "ferromagnetic", "kind_of_order_is_decided_in_this_method": false, "net_moment_μB_per_formula_unit": 5.0, "magnetisation_T": 0.21, "site_moments_μB": {"Pu": 4.71}, "with_spin_orbit": {"sizes_of_spin_moments_μB": {"Pu": 4.55}, "net_spin_moment_μB_per_formula_unit": 4.86}, "without_it_on_the_same_k_points": {"sizes_of_spin_moments_μB": {"Pu": 4.71}, "net_spin_moment_μB_per_formula_unit": 5.0}, "list_of_orders_from_another_structure_or_filling": [{"order": "spins opposed in none of the Pu–Pu pairs at 6.86 Å and half at 7.93 Å", "energy_meV_per_magnetic_atom": 0.0}, {"order": "parallel spins", "energy_meV_per_magnetic_atom": 0}, {"order": "spins opposed in none of the Pu–Pu pairs at 6.86 Å and all at 7.93 Å", "energy_meV_per_magnetic_atom": 0.0}, {"order": "spins opposed in 2/3 of the Pu–Pu pairs at 6.86 Å and all at 7.93 Å", "energy_meV_per_magnetic_atom": 0.2}]}, "structure": {"cell": {"a": 6.862, "c": 13.774}, "sites": [["Rb", "2b", 0, 0, 0], ["Mg", "2c", "1/3", "2/3", 0.25], ["Pu", "2d", "2/3", "1/3", 0.25], ["Cl", "12i", 0.0238, 0.3839, 0.1435]], "relaxed_in": "r²SCAN+rVV10", "starting_structure": "a calculated one from the Alexandria database"}, "ground_state": {"method": "r²SCAN+rVV10", "program": "dft", "energy_above_hull_meV_per_atom": 52}, "notes_on_the_results": {"notes": ["By their coarse meshes of k-points, the list's energies can be several meV off.", "The runs in the list of orders had another structure, spin state or filling of the orbitals than the ground state, so their energies don't measure the coupling of its spins.", "The lowest orders that were compared lie within 1 meV per magnetic atom of each other, so in this method the crystal would order only below about 10 K, if at all, unless other pairs of spins couple more strongly.", "The magnetic order is undecided, since the lowest states are too close to rank with confidence. One of them has opposed spins and no net moment, and the values are for another.", "This is the lowest state found from 15 collinear starts. The list's distances and energies, per Pu, are from rougher runs with fewer k-points, on one structure close to the final one. With the two compared states relaxed and with the full k-points, the best other state (spins opposed in 2/3 of the pairs at 6.86 Å and none at 7.93 Å) lies 0.1 meV per Pu higher. The list leaves out further states, from +0.8 up.", "Parallel spins gain 278 meV per Pu on leaving the crystal's symmetry, under which the electrons share a degenerate level's orbitals equally. That comes from filling some of those orbitals rather than others, together with the distortion, and mostly from the filling if the atoms hardly move.", "Spin–orbit coupling, which the search of orders leaves out, splits an f shell's levels by itself, so the real crystal may gain nothing by distorting.", "A distortion to a lower symmetry shifts atoms by up to 0.02 Å, which is averaged out in the structure that is given."]}}